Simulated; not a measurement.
{"formula": "Li7Cu2N3", "space_group": "R-3m", "property": "spin–orbit splittings at the band edges", "method": {"name": "r²SCAN with spin–orbit coupling", "program": "dft", "known_error": "In our tests on 11 semiconductors with no atom heavier than tellurium, r²SCAN's split-off energies were typically 5% under the measured ones (in Carrier and Wei, arXiv:cond-mat/0403409), while its gaps are usually too narrow, and its spin splittings have had only one test against measurement (Sakano et al., arXiv:1205.3005)."}, "notes": ["The bands, and so the gap, were made self-consistent with spin–orbit coupling, with no atom moved.", "The crystal has an inversion, which with time reversal keeps every level twofold, so no band's spins are split.", "Coordinates of k are in the reciprocal axes of the conventional cell."], "caution": "The crystal's structure or ground state is in some doubt; see the notes after the results.", "values": {"r²SCAN_gap_without_the_coupling_eV": 0.32, "r²SCAN_gap_with_the_coupling_eV": 0.29, "valence_top_at": "zone-boundary point k = (0, 0, 1.5)", "conduction_bottom_at": "zone-boundary point k = (0.5, 0, 0.5)", "valence_spin_splitting_meV": 0, "valence_spin_splitting_coefficient_α_eV_Å": 0, "conduction_spin_splitting_meV": 0, "conduction_spin_splitting_coefficient_α_eV_Å": 0}, "structure": {"cell": {"a": 6.331, "c": 11.074}, "sites": [["Li", "3a", 0, 0, 0], ["Li", "18g", 0.334, 0, 0.5], ["Cu", "6c", 0, 0, 0.3335], ["N", "3b", 0, 0, 0.5], ["N", "6c", 0, 0, 0.1676]], "relaxed_in": "r²SCAN", "starting_structure": "a calculated one from the Materials Project"}, "ground_state": {"method": "r²SCAN", "program": "dft", "energy_above_hull_meV_per_atom": 11, "magnetic_order": "none"}, "notes_on_the_results": {"notes": ["Without the coupling, neither edge is a threefold level that lies clear of the other bands, so no split-off energy is given.", "The remaining notes are on the crystal's structure and ground state.", "In r²SCAN, a gap as narrow as this crystal's is often half the real one, or less."]}, "run_times": {"this_property": ["r²SCAN+SOC single point with band energies (12 atoms, 175 k-points, with a search for the band edges over many further k-points): 10 s on 16 vCPUs (Intel Xeon)."]}}